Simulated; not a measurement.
{"formula": "Cr2Rh6Pd", "space_group": "C2/m", "property": "electric field gradients and quadrupole couplings", "method": {"name": "r²SCAN", "program": "our DFT code", "known_error": "In our tests on 74 crystals, none a known magnet or with a U, 83 quadrupole couplings lay typically 10% from the measured ones, but small ones can be far off, and in four salts with nearly degenerate d orbitals Fe's Mössbauer splittings were mostly 1.6 to 3 times too large."}, "notes": ["The gradients are for atoms at rest. Vzz is the tensor's principal value of largest size. A coupling is the size of eQVzz/h, for the isotope's tabulated quadrupole moment Q (Stone, IAEA, INDC(NDS)-0833, 2021). A site's number counts its element's sites in the structure's order.", "The gradient at Pd is what is left of large parts that cancel. In our repeats of gradients over 0.3 × 10²¹ V/m² that passed our other checks, our DFT code's and VASP's sizes differed by over a quarter at 3 of 36 sites of Pd and 12 of 55 of Pt.", "The gradients are those of the magnetic state, whose order, uneven filling of the orbitals or slight distortion can give a site a gradient or an asymmetry that the structure's symmetry forbids. Where it makes a site's atoms differ, the largest is given. An NQR line leaves out the hyperfine field of that order, which would split it.", "The remaining notes are on the crystal's structure and ground state.", "r²SCAN puts the magnetic metals Cr, Fe and Co too low in energy beside many of their compounds, so one that has been made can seem unstable, most of all where that element is among its competing phases.", "r²SCAN can give a metal moments that are too large, or that the real one lacks, and can choose the wrong order."], "caution": "Some of these results are doubtful; see the notes after them.", "structure": {"cell": {"a": 8.506, "b": 3.814, "c": 8.091, "beta": 108.23}, "sites": [["Cr", "4i", 0.3306, 0, 0.7761], ["Rh", "4i", 0, 0, 0.6635], ["Rh", "4i", 0.3308, 0, 0.4419], ["Rh", "4i", 0.3329, 0, 0.1133], ["Pd", "2a", 0, 0, 0]], "relaxed_in": "r²SCAN", "starting_structure": "a calculated one from the Alexandria database"}, "values": {"sites": {"Cr": {"Vzz_1e21_V_per_m2": -0.51, "asymmetry": 0.11, "Vzz_axis": "at 66° to its shortest bond (to Rh)", "isotope": "53Cr", "quadrupole_coupling_size_MHz": 1.84, "highest_NQR_line_MHz": 0.92}, "Rh1": {"Vzz_1e21_V_per_m2": 1.48, "asymmetry": 0.79}, "Rh2": {"Vzz_1e21_V_per_m2": -1.15, "asymmetry": 0.96}, "Rh3": {"Vzz_1e21_V_per_m2": 0.73, "asymmetry": 0.42}, "Pd": {"Vzz_1e21_V_per_m2": -3.62, "asymmetry": 0.51, "isotope": "105Pd", "quadrupole_coupling_size_MHz": 57.8, "highest_NQR_line_MHz": 16.6}}}, "ground_state": {"method": "r²SCAN", "program": "our DFT code", "energy_above_hull_meV_per_atom": 69, "magnetic_order": "ferrimagnetic"}, "notes_on_the_results": {"notes": ["By Löwdin's projections, Cr's d orbitals hold 4.85 electrons, and dxy + dx²−y² − (dxz + dyz)/2 − dz² is −0.02, with z along the axis of Vzz. These counts move charge from anions to cations, so they compare only between sites with like neighbours, and to about 0.03 electron. A positive imbalance makes Vzz more positive, but uneven p orbitals, which aren't counted, often outweigh it.", "At Rh1, Rh2, Rh3 and Pd, a coarser mesh of k-points may change the gradient by up to a quarter, or by 0.04 × 10²¹ V/m² where it is small.", "Where the asymmetry is near 1, Vzz's sign and axis say little."]}, "run_times": {"this_property": ["Our DFT code, r²SCAN single point with electric field gradients, 2 runs (9 atoms, spin-polarised): 3.9 min (1,600 k-points) and 5.6 min (3,456 k-points) on 16 vCPUs (Intel Xeon).", "Our DFT code, r²SCAN single point (9 atoms, 768 k-points, spin-polarised): 2.1 min on 16 vCPUs (Intel Xeon).", "Together these used 3.1 vCPU-hours."]}}